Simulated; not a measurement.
{"formula": "SrCa3N2Br2", "space_group": "Pm", "property": "Bader charges", "method": {"name": "r²SCAN, with Bader's analysis of the density", "program": "our DFT code", "known_error": "In our tests on over 100 crystals, our DFT code's and VASP's mean charges of an element differed by 0.01 e in the median, and by about 0.3 e at most, in perchlorates, where our DFT code's match a calculation with all the electrons."}, "notes": ["A Bader charge is not an oxidation state: in a salt it's usually smaller, and in an alloy it also counts how the atoms share the space.", "Our own script averages the atoms' charges, and gives any maximum of the density on a bond between two like atoms of a non-metal or metalloid to those atoms.", "The remaining notes are on the crystal's structure and ground state.", "The gap in r²SCAN is typically 20 to 30% too narrow, by our tests."], "values": {"mean_charges_e": {"Sr": 1.42, "Ca": 1.45, "N": -2.03, "Br": -0.85}, "mean_basin_volumes_Å3": {"Sr": 18.2, "Ca": 13.7, "N": 22.2, "Br": 34.0}}, "structure": {"cell": {"a": 6.513, "b": 3.759, "c": 7.338, "beta": 107.29}, "sites": [["Sr", "1a", 0, 0, 0], ["Ca", "1a", 0.4543, 0, 0.3661], ["Ca", "1b", 0.5046, 0.5, 0.0223], ["Ca", "1b", 0.9551, 0.5, 0.3656], ["N", "1a", 0.725, 0, 0.1929], ["N", "1b", 0.2367, 0.5, 0.1951], ["Br", "1a", 0.2345, 0, 0.6838], ["Br", "1b", 0.7195, 0.5, 0.6756]], "relaxed_in": "r²SCAN", "starting_structure": "a calculated one from the Materials Project"}, "ground_state": {"method": "r²SCAN", "program": "our DFT code", "energy_above_hull_meV_per_atom": 13, "magnetic_order": "none"}, "run_times": {"this_property": ["Our DFT code, r²SCAN single point with Bader charges (8 atoms, 210 k-points): 26 s on 4 vCPUs (Intel Xeon)."]}}